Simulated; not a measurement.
{"formula": "YNiRh4Ga2", "space_group": "P4/mmm", "property": "relaxed structure and formation energy", "method": {"name": "r²SCAN", "program": "dft", "known_error": "On magnetic metals in our tests, it missed measured formation enthalpies by 0.08 eV per atom and volumes by 2% on average. Its competing phases and elements may have used any of our builds. Put on one zero, their energies agreed within 0.13 meV per atom in nine of ten, but about one magnetic run in fifty ended in another state."}, "notes": ["A learned potential took the relaxation's first steps, and DFT finished it. No distortion of lower symmetry was looked for, except any that an order of spins or orbitals brings, so the crystal may be unstable against one.", "The hull is built from a list of measured and predicted phases of these elements, in the same method. Most of those were relaxed by a learned potential and then loosely by DFT, which in a few left the potential's cell as it was.", "In our tests the cohesive energies of 22 transition metals missed by 0.4 eV per atom on average, and a compound carries its elements' errors in proportion.", "The states at the Fermi level are averaged over about 0.1 eV.", "A label such as Ga1 counts that element's sites, in the structure's order.", "The formation energy is relative to hcp Y (ferromagnetic in r²SCAN, unlike the real metal; the moments lower that metal by about 40 meV per Y atom), ferromagnetic fcc Ni, fcc Rh and α-Ga.", "Our list of phases has no other structure of this formula, so none was compared.", "r²SCAN can give a metal moments that are too large, or that the real one lacks, and can choose the wrong order."], "structure": {"cell": {"a": 4.317, "c": 6.296}, "sites": [["Y", "1a", 0, 0, 0], ["Ni", "1d", 0.5, 0.5, 0.5], ["Rh", "4i", 0, 0.5, 0.2764], ["Ga", "1b", 0, 0, 0.5], ["Ga", "1c", 0.5, 0.5, 0]], "relaxed_in": "r²SCAN", "before_relaxation": {"source": "a calculated one from the Open Quantum Materials Database", "space_group": "P4/mmm", "cell": {"a": 4.371, "c": 6.321}, "sites": [["Y", "1a", 0, 0, 0], ["Ni", "1d", 0.5, 0.5, 0.5], ["Rh", "4i", 0, 0.5, 0.2761], ["Ga", "1b", 0, 0, 0.5], ["Ga", "1c", 0.5, 0.5, 0]]}}, "values": {"formation_energy_eV_per_atom": -0.618, "energy_above_hull_meV_per_atom": 50, "cohesive_energy_eV_per_atom": 5.14, "band_gap_eV": 0.0, "states_at_fermi_level_per_eV_per_atom": 0.25, "unenhanced_sommerfeld_coefficient_mJ_per_K2_per_mol_of_atoms": 0.58, "density_g_per_cm3": 9.89, "volume_Å3_per_atom": 14.67, "magnetic_order": "antiferromagnetic", "kind_of_order_is_decided_in_this_method": true, "net_moment_μB_per_formula_unit": 0.0, "dimensions_of_bonding": 3, "is_polar": false, "nearest_neighbours_Å": {"Ni–Rh": 2.58, "Rh–Ga": 2.58, "Y–Rh": 2.77}, "neighbours": {"Y": "8 Rh at 2.77 Å and 6 Ga (4 at 3.05 and 2 at 3.15 Å)", "Ni": "8 Rh at 2.58 Å and 6 Ga (4 at 3.05 and 2 at 3.15 Å)", "Rh": "2 Ni at 2.58 Å, 4 Ga (2 at 2.58 and 2 at 2.77 Å), 2 Y at 2.77 Å and 5 Rh (1 at 2.82 and 4 at 3.05 Å)", "Ga1": "8 Rh at 2.58 Å, 4 Ni at 3.05 Å and 2 Y at 3.15 Å", "Ga2": "8 Rh at 2.77 Å, 4 Y at 3.05 Å and 2 Ni at 3.15 Å"}, "lowest_mixture_of_other_formulas": [{"formula": "NiRh4Ga3", "space_group": "R-3m", "share_of_atoms": 0.471, "formation_energy_eV_per_atom": -0.594, "structure_is_by_analogy": true}, {"formula": "Y4Rh9Ga5", "space_group": "R-3m", "share_of_atoms": 0.265, "formation_energy_eV_per_atom": -0.886, "structure_is_by_analogy": true}, {"formula": "YRh2", "space_group": "Fd-3m", "share_of_atoms": 0.199, "formation_energy_eV_per_atom": -0.774, "structure_is_from": "the Materials Project"}, {"formula": "Ni", "share_of_atoms": 0.066}], "energy_above_that_mixture_meV_per_atom": 50}, "notes_on_the_results": {"notes": ["It has no gap, as the valence and conduction bands overlap, by at least 0.48 eV."]}, "run_times": {"relaxation_and_ground_state": ["The learned potential PET-OMat, first guess at the structure, which DFT may not use (8 atoms): 11 s on 4 vCPUs (AMD EPYC).", "r²SCAN single point, 11 runs: from 7 s (8 atoms, 72 k-points, spin-polarised) to 38 s (16 atoms, 196 k-points, spin-polarised, light settings) on 4 vCPUs (AMD EPYC), summing to 4.2 min.", "r²SCAN single point, 3 runs (16 atoms, spin-polarised): from 13 s (256 k-points, light settings) to 26 s (384 k-points) on 16 vCPUs (AMD EPYC), summing to 60 s.", "r²SCAN relaxation (8 atoms, 288 k-points, spin-polarised, 5 steps): 9 s on 16 vCPUs (AMD EPYC).", "r²SCAN single point with band energies, 3 runs (16 atoms, 384 k-points, spin-polarised): from 24 s (bands at 26 k-points) to 49 s (bands at 313 k-points) on 16 vCPUs (AMD EPYC), summing to 1.8 min.", "Together these used 64 vCPU-minutes."]}}